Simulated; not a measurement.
{"formula": "Mg2Zn17", "space_group": "R-3m", "property": "relaxed structure and formation energy", "method": {"name": "r²SCAN", "program": "dft", "known_error": "On alloys and other crystals with few anions or none in our tests, it missed measured formation enthalpies by 0.05 eV per atom and volumes by 1.5% on average. Its competing phases and elements may have used any of our builds. Put on one zero, their energies agreed within 0.13 meV per atom in nine of ten, but about one magnetic run in fifty ended in another state."}, "notes": ["A learned potential took the relaxation's first steps, and DFT finished it. No distortion of lower symmetry was looked for, except any that an order of spins or orbitals brings, so the crystal may be unstable against one.", "The hull is built from a list of measured and predicted phases of these elements, in the same method. Most of those were relaxed by a learned potential and then loosely by DFT, which in a few left the potential's cell as it was.", "The states at the Fermi level are averaged over about 0.1 eV.", "A label such as Zn1 counts that element's sites, in the structure's order.", "The formation energy is relative to hcp Mg and hcp Zn.", "Our list of phases has no other structure of this formula, so none was compared."], "structure": {"cell": {"a": 8.815, "c": 12.9}, "sites": [["Mg", "6c", 0, 0, 0.344], ["Zn", "6c", 0, 0, 0.1025], ["Zn", "9d", 0.5, 0, 0.5], ["Zn", "18f", 0.3053, 0, 0], ["Zn", "18h", 0.163, 0.837, 0.4868]], "relaxed_in": "r²SCAN", "before_relaxation": {"source": "a calculated one from the Alexandria database", "space_group": "R-3m", "cell": {"a": 8.969, "c": 13.135}, "sites": [["Mg", "6c", 0, 0, 0.3485], ["Zn", "6c", 0, 0, 0.1055], ["Zn", "9d", 0.5, 0, 0.5], ["Zn", "18f", 0.3087, 0, 0], ["Zn", "18h", 0.1628, 0.8372, 0.4872]]}}, "values": {"formation_energy_eV_per_atom": -0.018, "energy_above_hull_meV_per_atom": 39, "cohesive_energy_eV_per_atom": 1.51, "band_gap_eV": 0.0, "states_at_fermi_level_per_eV_per_atom": 0.26, "unenhanced_sommerfeld_coefficient_mJ_per_K2_per_mol_of_atoms": 0.61, "density_g_per_cm3": 6.66, "volume_Å3_per_atom": 15.23, "magnetic_order": "none", "dimensions_of_bonding": 3, "is_polar": false, "nearest_neighbours_Å": {"Zn–Zn": 2.51, "Mg–Zn": 3.07}, "neighbours": {"Mg": "19 Zn at 3.07 to 3.42 Å", "Zn1": "13 Zn at 2.65 to 3.00 Å and 1 Mg at 3.11 Å", "Zn2": "10 Zn (4 at 2.55, 4 at 2.58 and 2 at 2.68 Å) and 2 Mg at 3.42 Å [icosahedron]", "Zn3": "10 Zn at 2.55 to 3.00 Å and 2 Mg at 3.07 Å", "Zn4": "9 Zn at 2.51 to 2.79 Å and 3 Mg (1 at 3.10, 1 at 3.31 and 1 at 3.35 Å) [distorted icosahedron]"}, "lowest_mixture_of_other_formulas": [{"formula": "Mg2Zn11", "space_group": "Pm-3", "share_of_atoms": 0.684, "formation_energy_eV_per_atom": -0.084, "structure_is_from": "the Materials Project"}, {"formula": "Zn", "share_of_atoms": 0.316}], "energy_above_that_mixture_meV_per_atom": 39}, "notes_on_the_results": {"notes": ["The relaxed crystal is itself among the listed phases, one from Alexandria.", "No lower state came from starting with parallel spins.", "Its electrons could fill whole bands, but these overlap the next by at least 1.15 eV."]}, "run_times": {"relaxation_and_ground_state": ["The learned potential PET-MAD, first guess at the structure, which DFT may not use (19 atoms): 13 s on 4 vCPUs (Intel Xeon).", "r²SCAN single point, 5 runs (19 atoms): from 9 s (112 k-points, light settings) to 21 s (112 k-points, spin-polarised, light settings) on 4 vCPUs, summing to 79 s.", "r²SCAN relaxation, 2 runs (19 atoms, 5 steps): 28 s (175 k-points) and 3.4 min (400 k-points) on 4 vCPUs (Intel Xeon).", "r²SCAN single point with band energies (19 atoms, 175 k-points, bands at 98 k-points): 36 s on 4 vCPUs (AMD EPYC).", "Together these used 24 vCPU-minutes."]}}